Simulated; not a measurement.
{"formula": "CuPN2", "space_group": "I-42d", "property": "point defect", "of": {"defect": "Mg on Cu's site"}, "method": {"name": "r²SCAN supercell at one k-point, searched from several starting structures in PBEsol, relaxed in VASP, given its energies by single points in our DFT code, corrected for its size, and set against HSE06's band edges", "program": "VASP 6.6.1 for the supercells' structures, with our DFT code for their energies, our DFT code for the band edges and the permittivity, and pydefect 0.10.1 for the correction", "known_error": "Twenty donors' levels were 0.15 eV from measured ones on average, but the seven deeper than 0.1 eV were 0.4 off and the worst 1.4; formation energies were 0.5 eV off for Schottky and Frenkel pairs, nearly all in halides, and a like calculation of neutral oxygen vacancies was 0.8 eV off. All those tests but the oxygen vacancies' had VASP's energies for the supercells, and not our DFT code's. The cells weren't relaxed again in our DFT code, which would usually change the energies only slightly."}, "notes": ["Charges from +1 to −1 were calculated, in a supercell of 96 atoms whose images lie 9.9 Å apart. There, at one mean-value k-point, away from Γ, VASP relaxed seven defect structures with PBEsol, and then, with r²SCAN, the best at each charge that the defect held. A relaxation stops, often at its first step in the second functional, once it is predicted to gain under 4 meV more in the first or 8 meV in the second, and that gain is counted. One that runs out of steps may have up to 50 meV left. The size correction (after Kumagai and Oba) uses a static permittivity of 10.3 to 10.4 by axis.", "Aligned by the mean electrostatic potential, HSE06's valence-band top lies 1.15 eV below r²SCAN's, and its conduction-band bottom 0.01 eV below r²SCAN's, whose gap is 2.14 eV with the supercell's settings. Unless it is said below, a deep level stays put while those edges move, so its depth changes by that edge's shift.", "The remaining notes are on the crystal's structure and ground state.", "The gap in r²SCAN is typically 20 to 30% too narrow, by our tests."], "caution": "Some of these results are doubtful; see the notes after them.", "values": {"host_band_gap_eV": 3.29, "stable_charges": [1, 0], "transition_levels": [{"charges": "+1/0", "above_valence_band_eV": 3.23, "below_conduction_band_eV": 0.05, "kind": "shallow donor"}], "formation_energy_with_fermi_level_at_valence_band_top_eV": {"+1": 0.82, "0": 4.05}, "formation_energy_with_fermi_level_in_mid_gap_eV": 2.46, "growth_for_these_energies": {"chemical_potentials_from_elements_at_0_K_eV": {"Mg": -4.68, "Cu": 0.0}, "in_equilibrium_with": ["the phases into which the crystal would decompose, in its place", "elemental Cu", "solid P₃N₅ from the Materials Project", "solid MgP₈N₁₄ from OQMD"]}}, "structure": {"cell": {"a": 4.461, "c": 7.692}, "sites": [["Cu", "4a", 0, 0, 0], ["P", "4b", 0, 0, 0.5], ["N", "8d", 0.3341, 0.25, 0.125]], "relaxed_in": "r²SCAN", "starting_structure": "a calculated one from the Materials Project"}, "ground_state": {"method": "r²SCAN", "program": "our DFT code", "energy_above_hull_meV_per_atom": 16, "magnetic_order": "none"}, "notes_on_the_results": {"notes": ["The formation energies and levels are from single points in our DFT code with r²SCAN, at the same k-point, on the structures that VASP relaxed: the perfect cell's and the defect's at charges of +1 and −1. The elements' energies are our DFT code's too, as the chemical potentials are. The structures, the spins, the orbitals that decide which states count and the band masses are VASP's. So are r²SCAN's own gap and band edges above.", "The level (+1/0) is shallow: no deeper state of its electron was found by a search that began in PBEsol, and a hydrogen-like model with a calculated band mass of 0.41 free-electron masses binds it by roughly 0.052 eV.", "At a charge of +1, it has 4 N at 2.08 Å, where Cu had 4 N at 2.09 Å.", "By these energies the crystal can't form from N₂ at 1000 K and 1 bar (−1.03 eV for N), so, of the growths that its competing phases allow, the one that needs the least of that gas is taken, whether or not it is the best. These energies put the crystal 14 meV per atom above its competing phases of other formulas, which is within the functional's error, so it is taken as level with them, which narrows the chemical potentials' range or fixes them.", "At a charge of −1 the extra electrons spread widely from each of the search's usual starting structures that settled in PBEsol, whose conduction band lies too low. So two distorted starting structures were relaxed again at a k-point where that band lies 0.70 eV higher. The lowest structure that kept those electrons localised was relaxed in r²SCAN at the usual k-point, and kept them there too.", "With the Fermi level at the valence-band top, the formation energy is 7.77 eV at a charge of −1. By these runs that charge is never stable, and in a larger cell the defect may not keep it.", "Only the nearest neighbours are listed, so longer bonds may be left out. HSE06 often makes so wide a gap too narrow, by a few tenths of an eV or, in the widest, by over 2 eV, so levels may lie further from one edge or both than is given, and one just inside the true gap may be missed. The edges' error also passes into the formation energies of charged states, and of those with a shallow or localised carrier."]}, "run_times": {"this_property": ["Our DFT code, r²SCAN single point, 4 runs: from 5 s (8 atoms, 5×5×5 k-mesh) to 39 s (96 atoms, 1 k-point, charged cell) on 4 vCPUs, summing to 1.9 min.", "Our DFT code, HSE06 single point with band energies (8 atoms, 5×5×5 k-mesh, bands at 2 k-points): 12 s on 16 vCPUs (AMD EPYC).", "Our DFT code, r²SCAN single point with band energies (8 atoms, 245 k-points, bands at 4 k-points): 7 s on 4 vCPUs (AMD EPYC).", "Our DFT code, r²SCAN DFPT Γ-point phonons, permittivity and Born charges with their ground state (8 atoms, 200 k-points, further k-points of its own for the field's response): 14 s on 16 vCPUs (AMD EPYC).", "pydefect, finite-size charge corrections, 7 runs: 3 to 4 s each on 4 vCPUs (AMD EPYC), summing to 22 s.", "Its runs, timed or not, include those on the perfect crystal, and any on an element, but not those behind its hull of competing phases."]}}